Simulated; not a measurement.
{"material": "Pm-3m NiAl(110) on P2₁/c MoO₂(10-1)", "family": "joints between two conductors", "design": {"substrate": "MoO2", "film": "NiAl", "fit": 1}, "method": "One abrupt interface between two stoichiometric slabs in vacuum, at 0 K, with the film strained to the substrate. Indices are on the axes of each space group's standard setting. Each crystal was relaxed beforehand in r²SCAN+rVV10 in VASP. The learned potential PET-MAD ranked its faces and endings, and with D3 chose the arrangement, and but for magnetic metals and some other magnets set the film's thinning and inner displacements and each slab's far face, which DFT holds as they are. r²SCAN+rVV10 in our DFT code (PAW, 480 eV, dipole correction) relaxed up to 6 Å on each side of the interface, and the same atoms of each slab alone, for up to three pairs of endings. The values are those of the pair with the highest work of separation less the cost of its two cuts, which is the potential's less what the bare slabs gain in DFT.", "check_against_measurements": {"summary": "The works were compared with published values for 30 pairs. The 6 pairs of solid elements, whose values rest on estimated surface energies, were 0.27 J/m² off (root mean square), but the 24 of a metal on a carbide, nitride or boride, mostly measured as liquid drops and then raised by 28% (the median by which the solid metals' calculated surface energies exceed their liquids' measured surface tensions), were 1.3 J/m² too high on average, and their differences hardly beat predicting none (1.15 against 1.26 J/m²). The work functions of 41 faces, nearly all of elements, were 0.31 eV off, and 0.11 eV too low on average. Works between other compounds, and the distance, are unchecked. About a fifth of the library was added after this comparison: most of its magnets, ordered alloys and semimetals, every crystal of over 24 atoms, and those with Pr, Nd or a noble gas.", "properties": {"work of separation": {"bar": "missed, with an error in a change of 1.18 J/m², against a bar of 0.45 and 1.44 for predicting no change", "least_change_taken_as_resolved": "1.45 J/m²"}, "contact potential": {"bar": "missed, with an error in a change of 0.41 eV, against a bar of 0.30 and 0.82 for predicting no change", "least_change_taken_as_resolved": "0.45 eV"}}}, "warnings": ["MoO₂ is taken to have no magnetic order, and so has no spin here, whether or not r²SCAN would give it a moment.", "Nothing tests how far the two crystals would react in time, or whether this interface could be grown. Other faces, endings or oxygen contents can give very different values."], "caution": "Some of these results are doubtful; see the notes after them.", "substrate": {"formula": "MoO2", "space_group": "P2_1/c", "lattice_lengths_A": [5.534, 4.865, 5.636], "face": "(10-1)", "cells_in_the_ending": 1, "outer_planes_before_relaxing": "O₂, Mo₂ at 1.1 Å, O₂ at 2.2 Å, O₂ at 2.5 Å (the cut goes through a plane of O₃, and leaves it partly filled, with O₂)", "on_the_relaxed_bare_face": "each element's outermost atom lies at a depth of 0.0 Å for O and 1.2 Å for Mo", "bare_work_function_eV": 4.81}, "film": {"formula": "NiAl", "space_group": "Pm-3m", "lattice_lengths_A": [2.857, 2.857, 2.857], "face": "(110)", "cells_in_the_ending": 1, "outer_planes_before_relaxing": "NiAl, NiAl at 2.0 Å", "on_the_relaxed_bare_face": "each element's outermost atom lies at a depth of 0.0 Å for Al and 0.2 Å for Ni", "note": "The lattice lengths are the unstrained crystal's, and the bare levels the strained film's.", "bare_work_function_eV": 4.93}, "fit": "9 cells of NiAl(110) on 4 of MoO₂(10-1), with [1-13] along [010], in 108.4 Å² and 228 atoms; the film is strained by +4.2% and +0.1% in the plane and −1.6% along its normal", "values": {"work_of_separation_J_per_m2": 1.89, "shortest_distance_across_A": 1.77, "contact_potential_eV": 0.12}, "standard_errors": {}, "definitions": {"work_of_separation_J_per_m2": "The energy to part the interface into two relaxed slabs, with the film still strained.", "shortest_distance_across_A": "The shortest distance between an atom of the substrate and one of the film.", "contact_potential_eV": "The film's work function less the substrate's, on the bare faces that join."}, "search": ["the learned potential PET-MAD, with D3's dispersion, relaxed 32 placings, and has a work of separation of 1.49 J/m² for this one", "MoO₂ ends, before relaxing and in one cell of its face, in O₂, Mo₂ at 1.1 Å, O₂ at 2.2 Å, O₂ at 2.5 Å (the cut goes through a plane of O₃, and leaves it partly filled, with O₂)", "NiAl ends, before relaxing and in one cell of its face, in NiAl, NiAl at 2.0 Å"], "other_endings": [], "bonding": "shortest distance across 1.77 Å (Al–O, the film's atom first); contacts within 1.17 times their covalent radii and 0.7 Å of both atoms' shortest: Al–O 8.3 per nm² at 1.77–2.12 Å, Ni–O 5.5 per nm² at 1.90–2.12 Å, Ni–Mo 5.5 per nm² at 2.61–3.23 Å, Al–Mo 2.8 per nm² at 2.83–3.11 Å", "structure": {"cell_A": [[-9.73, 0.0, 0.0], [-4.865, -11.137, 0.0], [0.0, 0.0, 38.4]], "symbols": "O O Mo Mo O O O O Mo Mo O O O O Mo Mo O O O O Mo Mo O O O O Mo Mo O O O O Mo Mo O O O O Mo Mo O O O O Mo Mo O O O O Mo Mo O O O O Mo Mo O O O O Mo Mo O O O O Mo Mo O O O O Mo Mo O O O O Mo Mo O O O O Mo Mo O O O O Mo Mo O O O O Mo Mo O O O O Mo Mo O O O O Mo Mo O O O O Mo Mo O O Ni Al Ni Al Ni Al Ni Al Ni Al Ni Al Ni Al Ni Al Ni Al Ni Al Ni Al Ni Al Ni Al Ni Al Ni Al Ni Al Ni Al Ni Al Ni Al Ni Al Ni Al Ni Al Ni Al Ni Al Ni Al Ni Al Ni Al Ni Al Ni Al Ni Al Ni Al Ni Al Ni Al Ni Al Ni Al Ni Al Ni Al Ni Al Ni Al Ni Al Ni Al Ni Al Ni Al Ni Al Ni Al Ni Al Ni Al Ni Al Ni Al Ni Al Ni Al Ni Al Ni Al Ni Al", "substrate_atoms": 120, "positions_from_the_learned_potential_A": [[-7.23, -1.69, 7.55], [-6.73, -4.37, 7.85], [-7.28, -0.33, 8.87], [-7.23, -2.92, 9.02], [-8.39, -4.4, 9.74], [-8.43, -1.59, 9.91], [-5.94, -0.24, 10.17], [-5.86, -2.94, 10.29], [-9.72, -4.53, 11.28], [-4.91, -1.43, 11.4], [-8.76, -3.01, 12.26], [-8.65, -0.14, 12.42], [-6.24, -4.37, 12.59], [-6.33, -1.52, 12.75], [-7.34, -3.1, 13.66], [-7.26, -5.56, 13.82], [-8.29, -1.57, 14.66], [-8.4, -4.29, 14.81], [-5.98, -2.95, 15.06], [-5.87, -0.08, 15.2], [-9.69, -1.67, 16.06], [-4.9, -4.13, 16.22], [-8.71, -0.17, 17.03], [-8.56, -2.87, 17.2], [-6.14, -1.42, 17.49], [-6.19, -4.28, 17.74], [-7.4, -0.19, 18.46], [-7.21, -2.64, 18.58], [-8.12, -4.25, 19.54], [-8.66, -1.56, 19.52], [-2.36, -1.69, 7.55], [-11.59, -4.37, 7.85], [-2.42, -0.33, 8.87], [-2.36, -2.92, 9.02], [-3.52, -4.4, 9.74], [-3.56, -1.59, 9.91], [-1.08, -0.24, 10.17], [-10.73, -2.94, 10.29], [-4.85, -4.53, 11.28], [-9.77, -1.43, 11.4], [-3.9, -3.01, 12.26], [-3.78, -0.14, 12.42], [-11.11, -4.37, 12.59], [-1.46, -1.52, 12.75], [-2.47, -3.1, 13.66], [-12.12, -5.56, 13.82], [-3.42, -1.57, 14.66], [-3.54, -4.29, 14.82], [-10.83, -2.96, 15.05], [-0.99, -0.08, 15.2], [-4.8, -1.65, 16.05], [-9.73, -4.13, 16.21], [-3.83, -0.16, 17.05], [-3.75, -2.84, 17.22], [-1.29, -1.46, 17.52], [-11.07, -4.16, 17.69], [-2.51, -0.16, 18.52], [-2.42, -2.63, 18.61], [-3.44, -4.22, 19.49], [-3.88, -1.42, 19.62], [-7.23, -7.26, 7.55], [-6.73, -9.94, 7.85], [-7.28, -5.9, 8.87], [-7.23, -8.49, 9.02], [-8.39, -9.97, 9.74], [-8.43, -7.15, 9.91], [-5.94, -5.81, 10.17], [-5.86, -8.5, 10.29], [-9.72, -10.1, 11.28], [-4.91, -7.0, 11.4], [-8.76, -8.58, 12.26], [-8.65, -5.71, 12.42], [-6.24, -9.94, 12.59], [-6.33, -7.09, 12.75], [-7.34, -8.67, 13.66], [-7.26, -11.13, 13.82], [-8.29, -7.13, 14.66], [-8.42, -9.86, 14.8], [-5.98, -8.52, 15.07], [-5.87, -5.65, 15.22], [-9.67, -7.24, 16.08], [-4.9, -9.7, 16.24], [-8.68, -5.7, 17.08], [-8.54, -8.47, 17.13], [-6.16, -7.11, 17.58], [-6.23, -9.85, 17.72], [-7.33, -5.86, 18.5], [-7.36, -8.32, 18.7], [-8.76, -9.99, 19.35], [-8.81, -7.04, 19.31], [-12.09, -7.26, 7.55], [-11.59, -9.94, 7.85], [-12.15, -5.9, 8.87], [-12.09, -8.49, 9.02], [-13.25, -9.97, 9.74], [-3.56, -7.15, 9.91], [-10.81, -5.81, 10.17], [-10.73, -8.5, 10.29], [-4.85, -10.1, 11.28], [-9.77, -7.0, 11.4], [-3.9, -8.58, 12.26], [-3.78, -5.71, 12.42], [-11.11, -9.94, 12.59], [-11.19, -7.09, 12.75], [-12.2, -8.67, 13.66], [-12.12, -11.13, 13.82], [-3.44, -7.14, 14.67], [-13.26, -9.86, 14.83], [-10.84, -8.51, 15.06], [-10.72, -5.65, 15.21], [-4.82, -7.23, 16.08], [-9.77, -9.7, 16.23], [-3.82, -5.71, 17.05], [-3.73, -8.4, 17.22], [-11.01, -7.05, 17.53], [-11.15, -9.77, 17.75], [-12.17, -5.71, 18.41], [-12.18, -8.16, 18.72], [-13.33, -9.86, 19.32], [-3.84, -6.75, 19.47], [-4.44, -9.37, 30.71], [-4.98, -6.89, 30.85], [-3.63, -7.51, 28.78], [-5.8, -8.75, 28.84], [-4.44, -9.37, 26.85], [-4.98, -6.89, 26.84], [-3.64, -7.52, 24.9], [-5.79, -8.75, 24.89], [-4.42, -9.38, 22.92], [-4.99, -6.91, 22.94], [-3.56, -7.6, 21.18], [-5.71, -8.72, 20.94], [-7.15, -8.13, 30.71], [-7.69, -5.65, 30.85], [-6.34, -6.27, 28.78], [-8.5, -7.51, 28.84], [-7.15, -8.13, 26.85], [-7.69, -5.65, 26.84], [-6.34, -6.26, 24.87], [-8.5, -7.5, 24.89], [-7.17, -8.13, 22.94], [-7.71, -5.64, 22.91], [-6.41, -6.42, 21.02], [-8.59, -7.5, 21.01], [-8.23, -3.18, 30.71], [-8.77, -0.7, 30.85], [-7.42, -1.32, 28.78], [-9.58, -2.56, 28.84], [-8.23, -3.18, 26.85], [-8.77, -0.7, 26.84], [-7.4, -1.34, 24.84], [-9.58, -2.55, 24.87], [-8.28, -3.13, 22.84], [-8.74, -0.72, 22.85], [-7.18, -1.27, 20.84], [-9.68, -2.47, 20.77], [-9.85, -6.89, 30.71], [-10.39, -4.42, 30.85], [-9.04, -5.03, 28.78], [-11.2, -6.27, 28.84], [-9.85, -6.89, 26.85], [-10.39, -4.41, 26.84], [-9.05, -5.03, 24.87], [-11.23, -6.25, 24.88], [-9.85, -6.87, 22.93], [-10.46, -4.39, 22.92], [-9.19, -4.93, 21.11], [-11.14, -6.37, 20.93], [-1.2, -1.94, 30.71], [-6.61, -10.6, 30.85], [-0.39, -0.08, 28.78], [-2.55, -1.32, 28.84], [-1.2, -1.94, 26.85], [-6.61, -10.6, 26.84], [-0.37, -0.07, 24.87], [-2.57, -1.32, 24.86], [-1.19, -1.93, 22.91], [-6.63, -10.58, 22.97], [-0.57, -0.01, 21.1], [-2.53, -1.36, 20.98], [-2.82, -5.65, 30.71], [-3.36, -3.18, 30.85], [-2.01, -3.8, 28.78], [-4.17, -5.03, 28.84], [-2.82, -5.65, 26.85], [-3.36, -3.18, 26.84], [-2.04, -3.77, 24.84], [-4.18, -5.03, 24.86], [-2.88, -5.62, 22.83], [-3.38, -3.2, 22.81], [-1.92, -3.95, 20.81], [-4.34, -5.28, 20.63], [-3.9, -0.7, 30.71], [-9.31, -9.37, 30.85], [-7.96, -9.98, 28.78], [-5.26, -0.08, 28.84], [-3.9, -0.7, 26.85], [-9.31, -9.36, 26.84], [-7.97, -9.96, 24.88], [-5.24, -0.1, 24.86], [-3.92, -0.7, 22.83], [-9.29, -9.4, 22.86], [-7.71, -9.9, 20.94], [-9.9, -11.13, 20.43], [-5.52, -4.42, 30.71], [-6.07, -1.94, 30.85], [-4.71, -2.56, 28.78], [-6.88, -3.8, 28.84], [-5.52, -4.42, 26.85], [-6.06, -1.94, 26.84], [-4.71, -2.57, 24.86], [-6.87, -3.81, 24.84], [-5.46, -4.48, 22.79], [-6.07, -1.97, 22.89], [-4.98, -2.58, 20.96], [-6.9, -3.97, 20.93], [-11.47, -10.6, 30.71], [-12.01, -8.13, 30.85], [-10.66, -8.75, 28.78], [-12.82, -9.98, 28.84], [-11.47, -10.6, 26.85], [-12.01, -8.13, 26.84], [-10.63, -8.76, 24.88], [-12.79, -10.02, 24.86], [-11.38, -10.67, 22.84], [-11.99, -8.13, 23.02], [-10.81, -8.71, 21.11], [-12.8, -9.99, 21.01]], "relaxed_positions_A": [[-7.23, -1.69, 7.55], [-6.73, -4.37, 7.85], [-7.28, -0.33, 8.87], [-7.23, -2.92, 9.02], [-8.39, -4.4, 9.74], [-8.43, -1.59, 9.91], [-5.94, -0.24, 10.17], [-5.86, -2.94, 10.29], [-9.72, -4.53, 11.28], [-4.91, -1.43, 11.4], [-8.76, -3.01, 12.26], [-8.65, -0.14, 12.42], [-6.24, -4.37, 12.59], [-6.33, -1.52, 12.75], [-7.34, -3.1, 13.66], [-7.26, -5.56, 13.82], [-8.28, -1.58, 14.68], [-8.39, -4.29, 14.82], [-5.96, -2.94, 15.06], [-5.85, -0.08, 15.2], [-9.68, -1.66, 16.06], [-4.9, -4.12, 16.23], [-8.7, -0.15, 17.02], [-8.56, -2.87, 17.19], [-6.14, -1.44, 17.5], [-6.2, -4.25, 17.73], [-7.4, -0.21, 18.46], [-7.24, -2.63, 18.57], [-8.1, -4.25, 19.54], [-8.65, -1.55, 19.56], [-2.36, -1.69, 7.55], [-11.59, -4.37, 7.85], [-2.42, -0.33, 8.87], [-2.36, -2.92, 9.02], [-3.52, -4.4, 9.74], [-3.56, -1.59, 9.91], [-1.08, -0.24, 10.17], [-10.73, -2.94, 10.29], [-4.85, -4.53, 11.28], [-9.77, -1.43, 11.4], [-3.9, -3.01, 12.26], [-3.78, -0.14, 12.42], [-11.11, -4.37, 12.59], [-1.46, -1.52, 12.75], [-2.47, -3.1, 13.66], [-12.12, -5.56, 13.82], [-3.41, -1.58, 14.67], [-3.53, -4.28, 14.83], [-10.82, -2.94, 15.05], [-0.98, -0.08, 15.2], [-4.8, -1.65, 16.05], [-9.74, -4.13, 16.22], [-3.84, -0.15, 17.06], [-3.73, -2.85, 17.21], [-1.27, -1.45, 17.54], [-11.08, -4.16, 17.67], [-2.5, -0.18, 18.52], [-2.42, -2.62, 18.59], [-3.43, -4.22, 19.46], [-3.83, -1.4, 19.65], [-7.23, -7.26, 7.55], [-6.73, -9.94, 7.85], [-7.28, -5.9, 8.87], [-7.23, -8.49, 9.02], [-8.39, -9.97, 9.74], [-8.43, -7.15, 9.91], [-5.94, -5.81, 10.17], [-5.86, -8.5, 10.29], [-9.72, -10.1, 11.28], [-4.91, -7.0, 11.4], [-8.76, -8.58, 12.26], [-8.65, -5.71, 12.42], [-6.24, -9.94, 12.59], [-6.33, -7.09, 12.75], [-7.34, -8.67, 13.66], [-7.26, -11.13, 13.82], [-8.29, -7.14, 14.67], [-8.41, -9.86, 14.82], [-5.96, -8.51, 15.07], [-5.86, -5.65, 15.22], [-9.67, -7.22, 16.07], [-4.9, -9.69, 16.25], [-8.68, -5.7, 17.08], [-8.55, -8.45, 17.13], [-6.14, -7.12, 17.59], [-6.25, -9.83, 17.71], [-7.31, -5.86, 18.51], [-7.37, -8.28, 18.65], [-8.72, -9.97, 19.32], [-8.78, -7.03, 19.35], [-12.09, -7.26, 7.55], [-11.59, -9.94, 7.85], [-12.15, -5.9, 8.87], [-12.09, -8.49, 9.02], [-13.25, -9.97, 9.74], [-3.56, -7.15, 9.91], [-10.81, -5.81, 10.17], [-10.73, -8.5, 10.29], [-4.85, -10.1, 11.28], [-9.77, -7.0, 11.4], [-3.9, -8.58, 12.26], [-3.78, -5.71, 12.42], [-11.11, -9.94, 12.59], [-11.19, -7.09, 12.75], [-12.2, -8.67, 13.66], [-12.12, -11.13, 13.82], [-3.43, -7.14, 14.68], [-13.26, -9.85, 14.83], [-10.83, -8.5, 15.05], [-10.71, -5.65, 15.21], [-4.81, -7.23, 16.09], [-9.79, -9.7, 16.25], [-3.83, -5.7, 17.05], [-3.71, -8.41, 17.22], [-11.0, -7.05, 17.53], [-11.14, -9.77, 17.71], [-12.16, -5.72, 18.42], [-12.17, -8.14, 18.7], [-13.3, -9.85, 19.31], [-3.81, -6.76, 19.48], [-4.48, -9.35, 30.77], [-5.02, -6.87, 30.9], [-3.67, -7.49, 28.84], [-5.83, -8.73, 28.89], [-4.48, -9.35, 26.9], [-5.02, -6.87, 26.9], [-3.68, -7.5, 24.97], [-5.83, -8.73, 24.94], [-4.43, -9.36, 22.96], [-5.01, -6.89, 23.01], [-3.61, -7.56, 21.22], [-5.73, -8.69, 21.0], [-7.18, -8.11, 30.77], [-7.72, -5.64, 30.9], [-6.37, -6.25, 28.84], [-8.53, -7.49, 28.89], [-7.18, -8.11, 26.9], [-7.72, -5.63, 26.9], [-6.38, -6.23, 24.91], [-8.52, -7.48, 24.93], [-7.2, -8.1, 22.96], [-7.75, -5.6, 22.94], [-6.38, -6.39, 21.07], [-8.62, -7.44, 21.06], [-8.26, -3.16, 30.77], [-8.8, -0.69, 30.9], [-7.45, -1.3, 28.84], [-9.61, -2.54, 28.89], [-8.26, -3.16, 26.9], [-8.8, -0.68, 26.9], [-7.44, -1.31, 24.9], [-9.6, -2.54, 24.92], [-8.3, -3.1, 22.86], [-8.75, -0.69, 22.88], [-7.18, -1.27, 20.9], [-9.7, -2.41, 20.83], [-9.88, -6.87, 30.77], [-10.42, -4.4, 30.9], [-9.07, -5.02, 28.84], [-11.23, -6.25, 28.89], [-9.88, -6.87, 26.9], [-10.42, -4.4, 26.9], [-9.07, -5.02, 24.93], [-11.27, -6.22, 24.92], [-9.88, -6.84, 23.0], [-10.49, -4.36, 22.96], [-9.23, -4.85, 21.12], [-11.17, -6.31, 21.0], [-1.23, -1.92, 30.77], [-6.64, -10.59, 30.9], [-0.42, -0.07, 28.84], [-2.59, -1.3, 28.89], [-1.23, -1.92, 26.9], [-6.64, -10.58, 26.9], [-0.38, -0.05, 24.91], [-2.6, -1.29, 24.9], [-1.2, -1.9, 22.96], [-6.68, -10.55, 23.02], [-0.6, 0.04, 21.17], [-2.55, -1.33, 21.03], [-2.85, -5.64, 30.77], [-3.4, -3.16, 30.9], [-2.04, -3.78, 28.84], [-4.21, -5.01, 28.89], [-2.85, -5.64, 26.9], [-3.39, -3.16, 26.9], [-2.08, -3.73, 24.89], [-4.2, -5.02, 24.91], [-2.92, -5.58, 22.84], [-3.41, -3.16, 22.85], [-1.96, -3.89, 20.82], [-4.35, -5.23, 20.65], [-3.94, -0.69, 30.77], [-9.34, -9.35, 30.9], [-7.99, -9.97, 28.84], [-5.29, -0.06, 28.89], [-3.94, -0.69, 26.9], [-9.34, -9.35, 26.9], [-8.01, -9.93, 24.93], [-5.27, -0.08, 24.91], [-3.97, -0.66, 22.86], [-9.31, -9.37, 22.88], [-7.73, -9.86, 20.95], [-9.93, -11.02, 20.47], [-5.56, -4.4, 30.77], [-6.1, -1.92, 30.9], [-4.75, -2.54, 28.84], [-6.91, -3.78, 28.89], [-5.56, -4.4, 26.9], [-6.1, -1.92, 26.9], [-4.74, -2.56, 24.92], [-6.91, -3.78, 24.88], [-5.48, -4.45, 22.85], [-6.1, -1.95, 22.96], [-4.99, -2.51, 21.03], [-6.9, -3.95, 20.96], [-11.5, -10.59, 30.77], [-12.04, -8.11, 30.9], [-10.69, -8.73, 28.84], [-12.86, -9.96, 28.89], [-11.5, -10.59, 26.9], [-12.04, -8.11, 26.9], [-10.65, -8.74, 24.92], [-12.81, -9.99, 24.91], [-11.41, -10.64, 22.87], [-12.03, -8.1, 23.07], [-10.86, -8.65, 21.16], [-12.82, -9.97, 21.01]], "largest_force_eV_per_A": 0.064}, "notes_on_the_results": {"warnings": ["Alone, the slab of MoO₂ has rearranged, moving an atom of O by 1.2 Å. Its bare levels are that slab's, and the work is measured against it."]}, "run_times": ["structure search with the learned potential PET-MAD and D3 (228 atoms): 538 s on 16 vCPUs (AMD EPYC).", "r²SCAN+rVV10 relaxation of a slab in our DFT code, 3 runs (108 to 228 atoms): 88 to 668 s each on 16 vCPUs (AMD EPYC).", "r²SCAN+rVV10 single point of a slab in our DFT code (228 atoms): 333 s on 60 vCPUs (Intel Xeon).", "r²SCAN+rVV10 single point of a slab in our DFT code, 2 runs (108 to 120 atoms): 127 to 153 s each on 16 vCPUs (AMD EPYC, Intel Xeon)."]}